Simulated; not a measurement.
{"formula": "YFe2B2", "space_group": "I4/mmm", "property": "optical response and colour of a metal", "method": {"name": "r²SCAN", "program": "dft", "known_error": "In our tests on 21 metals, its reflectance near 633 nm missed the measured one by 4 percentage points in the median, but by 19 to 28 in copper, TiN and AuAl₂, and in an earlier test by 38 in VN."}, "notes": ["The spectrum is that of independent particles, without local fields or spin–orbit coupling. The free electrons' damping isn't calculated, but taken as 0.1 eV. The transitions between bands are smeared by 0.1 eV, and their lifetimes, which would smooth peaks and dips, are left out.", "A reflectance is a flat surface's at normal incidence, and the colour is that of its mirror reflection in daylight. They and ε are means over polarisations. The film is free-standing and has that mean ε, and the sunlight is AM1.5G. The sphere is far smaller than the wavelength, and a value for a range is a mean over photon energy.", "These are the figures of the magnetic order that is given, and can change much with that order. The plasma energy and colour can be far off if the moments are false.", "The lowest plasmon is taken as the first energy at which ε₁ rises through zero with an ε₂ under 2, or under 5 if that zero is sharp. The strongest peak of energy loss can lie far higher. Over 8 eV ε₁ often grazes zero, so the plasmon can be many eV wide, and another zero could have counted. Its energy hasn't been tested against measurement.", "The remaining notes are on the crystal's structure and ground state.", "r²SCAN puts the magnetic metals Cr, Fe and Co too low in energy beside many of their compounds, so one that has been made can seem unstable, most of all where that element is among its competing phases.", "r²SCAN can give a metal moments that are too large, or that the real one lacks, and can choose the wrong order."], "caution": "The crystal's structure or ground state is in some doubt; see the notes after the results.", "values": {"unscreened_plasma_energy_of_free_electrons_eV": 3.48, "least_unscreened_plasma_energy_over_polarisations_eV": 3.35, "polarisation_of_plasmon_and_onset": "along c", "lowest_plasmon_eV": 15.32, "interband_onset_eV": null, "reflectance_percent": {"450 nm": 46, "550 nm": 47, "633 nm": 46, "650 nm": 48}, "permittivity_at_633_nm": {"ε1": 4.9, "ε2": 16}, "interband_ε2": {"0.5 eV": 33, "0.75 eV": 31, "1 eV": 29, "1.25 eV": 27, "1.5 eV": 21, "2 eV": 16, "3 eV": 14, "5 eV": 9.6}, "colour_CIELAB": {"L*": 74, "a*": -1, "b*": 0, "C*": 1}, "sunlight_absorbed_by_an_opaque_piece_percent": 47, "daylight_through_a_10_nm_film_percent": 25, "width_of_hyperbolic_range_eV": 0.0, "absorption_of_a_small_sphere_in_water_um2_per_um3": {"400 to 700 nm": 14, "700 to 1350 nm": 5.8}, "mean_interband_ε2_from_800_to_2500_nm": 28}, "structure": {"cell": {"a": 3.461, "c": 9.954}, "sites": [["Y", "2a", 0, 0, 0], ["Fe", "4d", 0, 0.5, 0.25], ["B", "4e", 0, 0, 0.3667]], "relaxed_in": "r²SCAN", "starting_structure": "a calculated one from the Materials Project"}, "ground_state": {"method": "r²SCAN", "program": "dft", "energy_above_hull_meV_per_atom": 48, "magnetic_order": "ferromagnetic", "kind_of_order_is_decided_in_this_method": false}, "notes_on_the_results": {"notes": ["The free electrons' plasma energy is 3.48 eV (3.3 across c and 3.7 along c). The plasmon is given for light polarised along c, where the crystal conducts best. That polarisation's ε₁ first rises through zero at 1.96 eV, but with an ε₂ of 8.6 that is too damped to count as a plasmon. The lowest zero that is sharp, or has little loss, is the plasmon at 15.32 eV.", "For light polarised along c, the ε₂ of the transitions between bands is already over 1 at 0.3 eV, the lowest energy that is looked at, so no onset is given. A clear window, in which it stays under 1 just above the plasmon, is looked for only where the plasmon lies under 5 eV.", "At 633 nm, depending on the polarisation, it reflects 50% across c and 40% along c, a contrast of 10 points.", "The absorption of a small sphere of it in water has no strong, clear peak between 0.5 and 5 eV, but rises to 57 μm² per μm³ by 5 eV. The sphere's plasmon needs ε₁ near −3.5 and a small ε₂.", "From 3.06 eV to 4.96 eV, ε₁ is negative for one polarisation and positive for another, and that is the widest of several such stretches. But to count as hyperbolic it has to be larger in size than ε₂ in both, and no such range is 0.05 eV wide. Within that stretch it comes nearest at 3.88 eV, where ε is −3.8 + 10i across c and 6.9 + 9.5i along c.", "The remaining notes are on the crystal's structure and ground state.", "Learned potentials relaxed some other structures of this formula and put them higher, and DFT didn't calculate them, so one may still be lower.", "The magnetic order is undecided, since the lowest states are too close to rank with confidence."]}, "run_times": {"this_property": ["r²SCAN single point with independent-particle optics (5 atoms, 1,568 k-points, 35 empty bands, spin-polarised): 5.8 min on 4 vCPUs (AMD EPYC)."]}}